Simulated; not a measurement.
{"formula": "Y3PdPt2InSn2", "space_group": "Amm2", "property": "electric field gradients and quadrupole couplings", "method": {"name": "r²SCAN", "program": "our DFT code", "known_error": "These runs use's own PAW data, which differ from the ground state's."}, "notes": ["The gradients are for atoms at rest. Vzz is the tensor's principal value of largest size. A coupling is the size of eQVzz/h, for the isotope's tabulated quadrupole moment Q (Stone, IAEA, INDC(NDS)-0833, 2021). A site's number counts its element's sites in the structure's order.", "Spin–orbit coupling is left out, which can move the gradients at and beside Pt, In and Sn. In our tests it moved some heavy elements' by next to nothing, and Bi's in Bi₂Se₃ by over half.", "At Y1, Y2, Pd, In and Sn, a coarser mesh of k-points may change the gradient by up to a quarter, or by 0.04 × 10²¹ V/m² where it is small.", "We haven't compared a gradient at Pt with measurement, so the known error doesn't cover it."], "values": {"sites": {"Y1": {"Vzz_1e21_V_per_m2": 3.67, "asymmetry": 0.33}, "Y2": {"Vzz_1e21_V_per_m2": 4.22, "asymmetry": 0.37}, "Pd": {"Vzz_1e21_V_per_m2": 6.12, "asymmetry": 0.42, "isotope": "105Pd", "quadrupole_coupling_size_MHz": 97.6, "highest_NQR_line_MHz": 28.4}, "Pt": {"Vzz_1e21_V_per_m2": 35.1, "asymmetry": 0.18, "Vzz_axis": "along a"}, "In": {"Vzz_1e21_V_per_m2": -6.19, "asymmetry": 0.18, "isotope": "115In", "quadrupole_coupling_size_MHz": 116, "highest_NQR_line_MHz": 19.2}, "Sn": {"Vzz_1e21_V_per_m2": -6.74, "asymmetry": 0.31}}}, "structure": {"cell": {"a": 3.87, "b": 13.22, "c": 7.596}, "sites": [["Y", "2a", 0, 0, 0], ["Y", "4d", 0, 0.2028, 0.3828], ["Pd", "2a", 0, 0, 0.5953], ["Pt", "4e", 0.5, 0.1669, 0.0876], ["In", "2b", 0.5, 0, 0.3295], ["Sn", "4e", 0.5, 0.1302, 0.7171]], "relaxed_in": "r²SCAN", "starting_structure": "a calculated one from the Open Quantum Materials Database"}, "ground_state": {"method": "r²SCAN", "program": "our DFT code", "energy_above_hull_meV_per_atom": 0, "magnetic_order": "none"}, "notes_on_the_results": {"notes": ["By Löwdin's projections in our DFT code, Pt's d orbitals hold 9.04 electrons, and dxy + dx²−y² − (dxz + dyz)/2 − dz² is −0.01, with z along the axis of Vzz. These counts move charge from anions to cations, so they compare only between sites with like neighbours, and to about 0.03 electron. A positive imbalance makes Vzz more positive, but uneven p orbitals, which aren't counted, often outweigh it.", "The gradient at Pd and Pt is what is left of large parts that cancel. In our repeats of gradients over 0.3 × 10²¹ V/m² that passed our other checks, our DFT code's and VASP's sizes differed by over a quarter at 3 of 36 sites of Pd."]}, "run_times": {"this_property": ["Our DFT code, r²SCAN single point with electric field gradients (9 atoms, 2,048 k-points): 6.5 min on 4 vCPUs (Intel Xeon).", "Our DFT code, r²SCAN single point with electric field gradients on a coarser k-mesh as a check (9 atoms, 1,040 k-points): 2.4 min on 4 vCPUs (Intel Xeon).", "Our DFT code, r²SCAN single point (9 atoms, 480 k-points): 64 s on 4 vCPUs (AMD EPYC).", "Together these used 40 vCPU-minutes."]}}